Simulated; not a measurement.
{"formula": "Cd2SiAs4", "space_group": "Pnma", "property": "point defect", "of": {"defect": "interstitial H"}, "method": {"name": "r²SCAN supercell at one k-point, searched from several starting structures in PBEsol, corrected for its size, and set against HSE06's band edges", "program": "VASP 6.6.1, with our DFT code for the band edges and the permittivity, and pydefect 0.10.1 for the correction", "known_error": "Hydrogen's levels were 0.07 eV from measured ones on average in eight semiconductors; formation energies were 0.5 eV off for Schottky and Frenkel pairs, nearly all in halides, and a like calculation of neutral oxygen vacancies was 0.8 eV off."}, "notes": ["Charges from +1 to −1 were calculated, in a supercell of 56 atoms whose images lie 10.4 Å apart. There, at one mean-value k-point, away from Γ, VASP relaxed twelve defect structures with PBEsol, and then, with r²SCAN, the best at each charge that the defect held. A relaxation stops, often at its first step in the second functional, once it is predicted to gain under 4 meV more in the first or 8 meV in the second, and that gain is counted. One that runs out of steps may have up to 50 meV left. The size correction (after Kumagai and Oba) uses a static permittivity of 15.3 to 17.7 by axis.", "H₂ is taken as no richer than at 1000 K and 1 bar, and all else is at 0 K.", "Only its likeliest places were calculated, so a lower one may have been missed. Only the nearest neighbours are listed, so longer bonds may be left out."], "structure": {"cell": {"a": 7.279, "b": 7.362, "c": 12.652}, "sites": [["Cd", "8d", 0.0986, 0.0158, 0.13], ["Si", "4c", 0.4187, 0.25, 0.9195], ["As", "4c", 0.1049, 0.25, 0.9625], ["As", "4c", 0.1099, 0.25, 0.4264], ["As", "8d", 0.0389, -0.005, 0.673]], "relaxed_in": "r²SCAN", "starting_structure": "a guess, made by putting other elements into another crystal's structure, and relaxing or resizing it with learned potentials"}, "values": {"host_band_gap_eV": 0.77, "stable_charges": [1, -1], "transition_levels": [{"charges": "+1/-1", "above_valence_band_eV": 0.16, "below_conduction_band_eV": 0.61}], "formation_energy_with_fermi_level_at_valence_band_top_eV": {"+1": 1.46, "-1": 1.78}, "formation_energy_with_fermi_level_in_mid_gap_eV": 1.39, "growth_for_these_energies": {"favours_the_defect": "most", "chemical_potentials_from_elements_at_0_K_eV": {"H": -0.71}, "in_equilibrium_with": ["H₂ gas at 1000 K and 1 bar"]}}, "ground_state": {"method": "r²SCAN", "program": "our DFT code", "energy_above_hull_meV_per_atom": 6, "magnetic_order": "none"}, "notes_on_the_results": {"notes": ["Aligned by the mean electrostatic potential, HSE06's valence-band top lies 0.13 eV below r²SCAN's, and its conduction-band bottom 0.14 eV above r²SCAN's, whose gap is 0.50 eV with the supercell's settings. Unless it is said below, a deep level stays put while those edges move, so its depth changes by that edge's shift.", "The level (+1/−1) takes more than one electron at once (negative U), and there the charge 0 lies 0.14 eV higher by a hydrogen-like estimate.", "At a charge of +1, it has 1 As at 1.54 Å. At a charge of −1, it has 1 Si at 1.54 Å.", "The remaining notes are on the crystal's structure and ground state.", "At its size, the gap in r²SCAN is typically 20 to 40% too narrow, by our tests, and can be under half the real one."]}, "run_times": {"this_property": ["Our DFT code, r²SCAN single point (28 atoms, 18 k-points): 19 s on 4 vCPUs (Intel Xeon).", "Our DFT code, HSE06 single point with band energies (28 atoms, 24 k-points, bands at 4 k-points): 5.4 min on 32 vCPUs (Intel Xeon).", "Our DFT code, r²SCAN single point with band energies (28 atoms, 32 k-points, bands at 4 k-points): 17 s on 16 vCPUs (Intel Xeon).", "Our DFT code, r²SCAN DFPT Γ-point phonons, permittivity and Born charges with their ground state (28 atoms, 36 k-points, 144-point k-mesh for the density and further k-points of its own for the field's response): 10 min on 16 vCPUs (Intel Xeon).", "pydefect, finite-size charge corrections, 12 runs: 2 to 3 s each on 4 vCPUs (AMD EPYC), summing to 32 s.", "Its runs, timed or not, include those on the perfect crystal, and any on an element, but not those behind its hull of competing phases."]}}